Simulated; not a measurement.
{"material": "amorphous Hf₀.₈B₀.₂O₁.₃₈N₀.₃₅ on GaN", "family": "amorphous insulators on GaN and silicon carbide", "design": {"channel": "GaN", "host": "Hf", "guest": "B", "share": 0.2, "nitrogen": 0.2}, "what": "one periodic stack of amorphous Hf₀.₈B₀.₂O₁.₃₈N₀.₃₅ and GaN(0001), with two interfaces", "formula": "Ga120Hf33B8H18N136O63", "method": "Quenched from the melt with the learned potential PET-MAD, and partly relaxed in r²SCAN with the channel's inner planes held. The barriers use this stack's line-up, HSE06 edges for the channel, and dielectric-dependent PBE0 edges for the vibrating glass. The channel is two mirrored halves, whose backs are capped with hydrogen and face each other across a gap.", "check_against_measurements": {"summary": "Barriers for holes were compared with 18 photoemission values from three groups, mostly of simple oxides on GaN. A change of insulator within one group's values was 0.63 eV off, against 1.03 eV for predicting no change, but among the metal oxides alone it was hardly better than predicting no change. Barriers for electrons failed the same check (1.6 eV off, no better than no change), and oxynitrides, the interface's own dipole and the other properties are unchecked.", "properties": {"barrier for holes": {"bar": "missed, with an error in a change of 0.63 eV, where 0.5 was allowed and predicting no change gives 1.03", "least_change_taken_as_resolved": "0.65 eV"}}, "failed": {"barrier for electrons": "an error in a change of 1.63 eV, against a bar of 0.50 and 1.60 for predicting no change"}}, "known_limit": "Against 12 measured cases on GaN and SiC, ten of this method's conduction edges were within about 0.8 eV, as often high as low. MgO's was about 3 eV too low, and that of an oxide of Al and Ti 1.5 eV too high. So a change in the barrier for electrons between insulators was no better than predicting none.", "caveats": ["By our own rule, a cell is partly crystallised if its cations' strongest Bragg peak is over half a perfect crystal's. Glassy ones have 0.15 to 0.4 of it, and some lie between.", "The hybrid's gaps of these glasses can miss those of real films by about 2 eV either way. Silica's is 9.9 eV against a measured 8.9 (Afanas'ev and Stesmans, 2000), and MgO's barriers on GaN are 2.3 eV for holes and 0.1 for electrons, against a measured 1.2 and 2.8 (Supardan and colleagues, 2019)."], "against_photoemission": "This very pair wasn't compared. In the check's HfO₂ on GaN, the barrier for holes is 0.31 eV above the median of 2 series of measurements (whose values span 1.3 eV). Nitrogen moves the valence edge, and this design may miss by another amount.", "quench_ps": 13.8, "partly_crystallised": false, "strongest_bragg_peak_of_the_cations": 0.232, "barriers_ev": {"electrons": 1.485, "holes": 0.345}, "r2scan_gap_at_one_k_point_ev": 2.271, "largest_force_left_ev_angstrom": 0.074, "structure_from_learned_potential": {"lattice_angstrom": [[9.567, 5.524, 0.0], [-9.567, 5.524, 0.0], [0.0, 0.0, 44.385]], "sites_fractional": [["Ga", 0.9908, 0.4915, 0.6322], ["Ga", 0.1584, 0.826, 0.6346], ["Ga", 0.9917, 0.9888, 0.6313], ["Ga", 0.1565, 0.3222, 0.6313], ["Ga", 0.3246, 0.6541, 0.6314], ["Ga", 0.3337, 0.1625, 0.635], ["Ga", 0.4916, 0.4942, 0.6287], ["Ga", 0.6589, 0.8246, 0.6324], ["Ga", 0.494, 0.9933, 0.6336], ["Ga", 0.6669, 0.3243, 0.6327], ["Ga", 0.8151, 0.648, 0.6296], ["Ga", 0.8287, 0.156, 0.6303], ["N", 0.1591, 0.6607, 0.6195], ["N", 0.3253, 0.9921, 0.6194], ["N", 0.1634, 0.1569, 0.6191], ["N", 0.3219, 0.4884, 0.6163], ["N", 0.4914, 0.8256, 0.618], ["N", 0.4991, 0.3265, 0.6183], ["N", 0.6568, 0.6602, 0.6155], ["N", 0.8272, 0.9897, 0.6166], ["N", 0.6612, 0.157, 0.6175], ["N", 0.8272, 0.4903, 0.6162], ["N", 0.9901, 0.8195, 0.6191], ["N", 0.9936, 0.3272, 0.6174], ["Ga", 0.1657, 0.6665, 0.5743], ["Ga", 0.3325, 0.9991, 0.5747], ["Ga", 0.1672, 0.1655, 0.5742], ["Ga", 0.3318, 0.4989, 0.5728], ["Ga", 0.4994, 0.8329, 0.5741], ["Ga", 0.5001, 0.3316, 0.574], ["Ga", 0.6657, 0.6668, 0.5725], ["Ga", 0.8324, 0.9984, 0.5731], ["Ga", 0.6656, 0.1655, 0.5737], ["Ga", 0.8325, 0.4984, 0.573], ["Ga", 0.9995, 0.8315, 0.5741], ["Ga", 0.9994, 0.3329, 0.5734], ["N", 0.0, 0.5, 0.5592], ["N", 0.1667, 0.8333, 0.5592], ["N", 0.0, 0.0, 0.5592], ["N", 0.1667, 0.3333, 0.5592], ["N", 0.3333, 0.6667, 0.5592], ["N", 0.3333, 0.1667, 0.5592], ["N", 0.5, 0.5, 0.5592], ["N", 0.6667, 0.8333, 0.5592], ["N", 0.5, 0.0, 0.5592], ["N", 0.6667, 0.3333, 0.5592], ["N", 0.8333, 0.6667, 0.5592], ["N", 0.8333, 0.1667, 0.5592], ["Ga", 0.0, 0.5, 0.5151], ["Ga", 0.1667, 0.8333, 0.5151], ["Ga", 0.0, 0.0, 0.5151], ["Ga", 0.1667, 0.3333, 0.5151], ["Ga", 0.3333, 0.6667, 0.5151], ["Ga", 0.3333, 0.1667, 0.5151], ["Ga", 0.5, 0.5, 0.5151], ["Ga", 0.6667, 0.8333, 0.5151], ["Ga", 0.5, 0.0, 0.5151], ["Ga", 0.6667, 0.3333, 0.5151], ["Ga", 0.8333, 0.6667, 0.5151], ["Ga", 0.8333, 0.1667, 0.5151], ["N", 0.1667, 0.6667, 0.5007], ["N", 0.3333, 1.0, 0.5007], ["N", 0.1667, 0.1667, 0.5007], ["N", 0.3333, 0.5, 0.5007], ["N", 0.5, 0.8333, 0.5007], ["N", 0.5, 0.3333, 0.5007], ["N", 0.6667, 0.6667, 0.5007], ["N", 0.8333, 1.0, 0.5007], ["N", 0.6667, 0.1667, 0.5007], ["N", 0.8333, 0.5, 0.5007], ["N", 0.0, 0.8333, 0.5007], ["N", 1.0, 0.3333, 0.5007], ["Ga", 0.1667, 0.6667, 0.4566], ["Ga", 0.3333, 1.0, 0.4566], ["Ga", 0.1667, 0.1667, 0.4566], ["Ga", 0.3333, 0.5, 0.4566], ["Ga", 0.5, 0.8333, 0.4566], ["Ga", 0.5, 0.3333, 0.4566], ["Ga", 0.6667, 0.6667, 0.4566], ["Ga", 0.8333, 1.0, 0.4566], ["Ga", 0.6667, 0.1667, 0.4566], ["Ga", 0.8333, 0.5, 0.4566], ["Ga", 0.0, 0.8333, 0.4566], ["Ga", 1.0, 0.3333, 0.4566], ["N", 0.0, 0.5, 0.4422], ["N", 0.1667, 0.8333, 0.4422], ["N", 0.0, 0.0, 0.4422], ["N", 0.1667, 0.3333, 0.4422], ["N", 0.3333, 0.6667, 0.4422], ["N", 0.3333, 0.1667, 0.4422], ["N", 0.5, 0.5, 0.4422], ["N", 0.6667, 0.8333, 0.4422], ["N", 0.5, 0.0, 0.4422], ["N", 0.6667, 0.3333, 0.4422], ["N", 0.8333, 0.6667, 0.4422], ["N", 0.8333, 0.1667, 0.4422], ["Ga", 0.0, 0.5, 0.3981], ["Ga", 0.1667, 0.8333, 0.3981], ["Ga", 0.0, 0.0, 0.3981], ["Ga", 0.1667, 0.3333, 0.3981], ["Ga", 0.3333, 0.6667, 0.3981], ["Ga", 0.3333, 0.1667, 0.3981], ["Ga", 0.5, 0.5, 0.3981], ["Ga", 0.6667, 0.8333, 0.3981], ["Ga", 0.5, 0.0, 0.3981], ["Ga", 0.6667, 0.3333, 0.3981], ["Ga", 0.8333, 0.6667, 0.3981], ["Ga", 0.8333, 0.1667, 0.3981], ["N", 0.1667, 0.6667, 0.3837], ["N", 0.3333, 1.0, 0.3837], ["N", 0.1667, 0.1667, 0.3837], ["N", 0.3333, 0.5, 0.3837], ["N", 0.5, 0.8333, 0.3837], ["N", 0.5, 0.3333, 0.3837], ["N", 0.6667, 0.6667, 0.3837], ["N", 0.8333, 1.0, 0.3837], ["N", 0.6667, 0.1667, 0.3837], ["N", 0.8333, 0.5, 0.3837], ["N", 0.0, 0.8333, 0.3837], ["N", 1.0, 0.3333, 0.3837], ["H", 0.3333, 1.0, 0.3607], ["H", 0.1667, 0.1667, 0.3607], ["H", 0.3333, 0.5, 0.3607], ["H", 0.5, 0.8333, 0.3607], ["H", 0.6667, 0.6667, 0.3607], ["H", 0.6667, 0.1667, 0.3607], ["H", 0.8333, 0.5, 0.3607], ["H", 0.0, 0.8333, 0.3607], ["H", 1.0, 0.3333, 0.3607], ["Ga", 0.0027, 0.5008, 0.0008], ["Ga", 0.1712, 0.8347, 0.002], ["Ga", 0.0071, 0.0067, 0.9995], ["Ga", 0.1769, 0.3417, 0.9994], ["Ga", 0.3411, 0.6714, 0.002], ["Ga", 0.3361, 0.1678, 0.998], ["Ga", 0.509, 0.5001, 0.0012], ["Ga", 0.6708, 0.8339, 0.0005], ["Ga", 0.5042, 0.0049, 0.0006], ["Ga", 0.6726, 0.333, 0.9995], ["Ga", 0.8383, 0.6702, 0.0013], ["Ga", 0.8344, 0.1624, 0.0016], ["N", 0.1701, 0.6657, 0.0149], ["N", 0.3349, 0.0035, 0.0145], ["N", 0.1724, 0.1722, 0.0133], ["N", 0.3424, 0.5048, 0.0148], ["N", 0.5065, 0.8384, 0.0149], ["N", 0.5033, 0.3305, 0.0141], ["N", 0.6714, 0.667, 0.0152], ["N", 0.839, 0.9991, 0.0151], ["N", 0.6705, 0.1681, 0.0151], ["N", 0.8369, 0.5019, 0.0143], ["N", 0.0058, 0.8391, 0.0145], ["N", 0.0055, 0.335, 0.0135], ["Ga", 0.1669, 0.6662, 0.059], ["Ga", 0.3338, 0.0013, 0.0585], ["Ga", 0.1677, 0.1673, 0.058], ["Ga", 0.3345, 0.5003, 0.0588], ["Ga", 0.5014, 0.8345, 0.0588], ["Ga", 0.5002, 0.3323, 0.0582], ["Ga", 0.6671, 0.6667, 0.0589], ["Ga", 0.8343, 0.9996, 0.0588], ["Ga", 0.6669, 0.167, 0.0588], ["Ga", 0.8333, 0.4999, 0.0586], ["Ga", 0.0007, 0.8346, 0.0587], ["Ga", 0.0011, 0.3336, 0.0583], ["N", 0.0, 0.5, 0.0729], ["N", 0.1667, 0.8333, 0.0729], ["N", 0.0, 0.0, 0.0729], ["N", 0.1667, 0.3333, 0.0729], ["N", 0.3333, 0.6667, 0.0729], ["N", 0.3333, 0.1667, 0.0729], ["N", 0.5, 0.5, 0.0729], ["N", 0.6667, 0.8333, 0.0729], ["N", 0.5, 0.0, 0.0729], ["N", 0.6667, 0.3333, 0.0729], ["N", 0.8333, 0.6667, 0.0729], ["N", 0.8333, 0.1667, 0.0729], ["Ga", 0.0, 0.5, 0.117], ["Ga", 0.1667, 0.8333, 0.117], ["Ga", 0.0, 0.0, 0.117], ["Ga", 0.1667, 0.3333, 0.117], ["Ga", 0.3333, 0.6667, 0.117], ["Ga", 0.3333, 0.1667, 0.117], ["Ga", 0.5, 0.5, 0.117], ["Ga", 0.6667, 0.8333, 0.117], ["Ga", 0.5, 0.0, 0.117], ["Ga", 0.6667, 0.3333, 0.117], ["Ga", 0.8333, 0.6667, 0.117], ["Ga", 0.8333, 0.1667, 0.117], ["N", 0.1667, 0.6667, 0.1315], ["N", 0.3333, 1.0, 0.1315], ["N", 0.1667, 0.1667, 0.1315], ["N", 0.3333, 0.5, 0.1315], ["N", 0.5, 0.8333, 0.1315], ["N", 0.5, 0.3333, 0.1315], ["N", 0.6667, 0.6667, 0.1315], ["N", 0.8333, 1.0, 0.1315], ["N", 0.6667, 0.1667, 0.1315], ["N", 0.8333, 0.5, 0.1315], ["N", 0.0, 0.8333, 0.1315], ["N", 1.0, 0.3333, 0.1315], ["Ga", 0.1667, 0.6667, 0.1755], ["Ga", 0.3333, 1.0, 0.1755], ["Ga", 0.1667, 0.1667, 0.1755], ["Ga", 0.3333, 0.5, 0.1755], ["Ga", 0.5, 0.8333, 0.1755], ["Ga", 0.5, 0.3333, 0.1755], ["Ga", 0.6667, 0.6667, 0.1755], ["Ga", 0.8333, 1.0, 0.1755], ["Ga", 0.6667, 0.1667, 0.1755], ["Ga", 0.8333, 0.5, 0.1755], ["Ga", 0.0, 0.8333, 0.1755], ["Ga", 1.0, 0.3333, 0.1755], ["N", 0.0, 0.5, 0.19], ["N", 0.1667, 0.8333, 0.19], ["N", 0.0, 0.0, 0.19], ["N", 0.1667, 0.3333, 0.19], ["N", 0.3333, 0.6667, 0.19], ["N", 0.3333, 0.1667, 0.19], ["N", 0.5, 0.5, 0.19], ["N", 0.6667, 0.8333, 0.19], ["N", 0.5, 0.0, 0.19], ["N", 0.6667, 0.3333, 0.19], ["N", 0.8333, 0.6667, 0.19], ["N", 0.8333, 0.1667, 0.19], ["Ga", 0.0, 0.5, 0.2341], ["Ga", 0.1667, 0.8333, 0.2341], ["Ga", 0.0, 0.0, 0.2341], ["Ga", 0.1667, 0.3333, 0.2341], ["Ga", 0.3333, 0.6667, 0.2341], ["Ga", 0.3333, 0.1667, 0.2341], ["Ga", 0.5, 0.5, 0.2341], ["Ga", 0.6667, 0.8333, 0.2341], ["Ga", 0.5, 0.0, 0.2341], ["Ga", 0.6667, 0.3333, 0.2341], ["Ga", 0.8333, 0.6667, 0.2341], ["Ga", 0.8333, 0.1667, 0.2341], ["N", 0.1667, 0.6667, 0.2485], ["N", 0.3333, 1.0, 0.2485], ["N", 0.1667, 0.1667, 0.2485], ["N", 0.3333, 0.5, 0.2485], ["N", 0.5, 0.8333, 0.2485], ["N", 0.5, 0.3333, 0.2485], ["N", 0.6667, 0.6667, 0.2485], ["N", 0.8333, 1.0, 0.2485], ["N", 0.6667, 0.1667, 0.2485], ["N", 0.8333, 0.5, 0.2485], ["N", 0.0, 0.8333, 0.2485], ["N", 1.0, 0.3333, 0.2485], ["H", 0.3333, 1.0, 0.2715], ["H", 0.1667, 0.1667, 0.2715], ["H", 0.3333, 0.5, 0.2715], ["H", 0.5, 0.8333, 0.2715], ["H", 0.6667, 0.6667, 0.2715], ["H", 0.6667, 0.1667, 0.2715], ["H", 0.8333, 0.5, 0.2715], ["H", 0.0, 0.8333, 0.2715], ["H", 1.0, 0.3333, 0.2715], ["Hf", 0.9617, 0.3862, 0.7453], ["Hf", 0.8399, 0.75, 0.8207], ["Hf", 0.7808, 0.9939, 0.8273], ["O", 0.334, 0.186, 0.955], ["O", 0.0186, 0.0226, 0.9557], ["Hf", 0.2941, 0.4475, 0.7001], ["Hf", 0.5183, 0.783, 0.8712], ["O", 0.8412, 0.9119, 0.7943], ["Hf", 0.35, 0.019, 0.7049], ["N", 0.8185, 0.2856, 0.8947], ["O", 0.6069, 0.7787, 0.7662], ["O", 0.72, 0.0742, 0.7908], ["O", 0.8254, 0.1496, 0.9608], ["O", 0.344, 0.5807, 0.7814], ["Hf", 0.7842, 0.2703, 0.8077], ["O", 0.4735, 0.9984, 0.9602], ["O", 0.6849, 0.604, 0.7255], ["N", 0.4208, 0.3836, 0.7267], ["O", 0.8792, 0.94, 0.7267], ["O", 0.4273, 0.4188, 0.7886], ["O", 0.3569, 0.6821, 0.9595], ["Hf", 0.7548, 0.9666, 0.7565], ["O", 0.6627, 0.4743, 0.9016], ["O", 0.6933, 0.5267, 0.8427], ["O", 0.4198, 0.6349, 0.7248], ["O", 0.2891, 0.0116, 0.8574], ["O", 0.3629, 0.1659, 0.6767], ["O", 0.5172, 0.491, 0.9591], ["O", 0.4438, 0.5979, 0.8476], ["Hf", 0.9889, 0.1312, 0.7012], ["O", 0.1735, 0.8087, 0.9601], ["Hf", 0.689, 0.1375, 0.7003], ["Hf", 0.0078, 0.3474, 0.8703], ["N", 0.6494, 0.8037, 0.6746], ["Hf", 0.5849, 0.4325, 0.6947], ["N", 0.4069, 0.3297, 0.8415], ["Hf", 0.0143, 0.6743, 0.9347], ["Hf", 0.4827, 0.8054, 0.6945], ["O", 0.1428, 0.249, 0.8063], ["Hf", 0.2085, 0.1599, 0.8451], ["O", 0.9939, 0.3274, 0.7874], ["Hf", 0.9059, 0.3063, 0.9349], ["O", 0.9028, 0.4297, 0.8407], ["O", 0.8333, 0.4395, 0.7198], ["B", 0.3085, 0.2404, 0.7345], ["N", 0.1881, 0.7773, 0.903], ["B", 0.1894, 0.649, 0.8968], ["N", 0.9221, 0.2011, 0.8331], ["O", 0.1762, 0.2111, 0.7248], ["O", 0.6241, 0.9565, 0.7237], ["B", 0.2841, 0.7394, 0.8215], ["O", 0.6882, 0.8224, 0.96], ["O", 0.1554, 0.9065, 0.7282], ["B", 0.4856, 0.1845, 0.7539], ["B", 0.8361, 0.4273, 0.6875], ["B", 0.8333, 0.8858, 0.8703], ["N", 0.8359, 0.4425, 0.7822], ["Hf", 0.5155, 0.4921, 0.8746], ["O", 0.623, 0.2402, 0.8372], ["Hf", 0.8484, 0.6025, 0.7533], ["O", 0.3102, 0.6435, 0.9006], ["O", 0.9492, 0.7182, 0.711], ["N", 0.3383, 0.1361, 0.7478], ["O", 0.3456, 0.834, 0.7257], ["O", 0.6729, 0.3302, 0.9579], ["B", 0.0233, 0.2529, 0.8086], ["Hf", 0.0919, 0.8704, 0.8742], ["Hf", 0.8029, 0.7853, 0.694], ["O", 0.96, 0.4856, 0.6735], ["O", 0.1928, 0.5899, 0.826], ["Hf", 0.3921, 0.5374, 0.9347], ["O", 0.3758, 0.8124, 0.8437], ["Hf", 0.5677, 0.3869, 0.8094], ["O", 0.9421, 0.7728, 0.9067], ["O", 0.8363, 0.1409, 0.6719], ["O", 0.4854, 0.9225, 0.899], ["Hf", 0.4811, 0.0471, 0.8658], ["O", 0.9972, 0.7146, 0.8418], ["N", 0.9729, 0.7544, 0.7841], ["O", 0.5444, 0.657, 0.9034], ["O", 0.0424, 0.2699, 0.9113], ["O", 0.4556, 0.4655, 0.6701], ["N", 0.6947, 0.3294, 0.6763], ["O", 0.8197, 0.929, 0.8983], ["O", 0.5496, 0.1665, 0.7284], ["Hf", 0.0233, 0.604, 0.8072], ["O", 0.2126, 0.3697, 0.9578], ["Hf", 0.3589, 0.8408, 0.9356], ["O", 0.1541, 0.0832, 0.8913], ["Hf", 0.7265, 0.3738, 0.8731], ["O", 0.059, 0.5317, 0.8954], ["N", 0.4988, 0.9921, 0.6766], ["Hf", 0.2698, 0.6693, 0.753], ["O", 0.8722, 0.7, 0.9598], ["O", 0.0631, 0.6029, 0.7573], ["N", 0.7072, 0.8009, 0.8519], ["O", 0.7481, 0.6031, 0.6696], ["O", 0.5342, 0.2091, 0.8942], ["B", 0.083, 0.8156, 0.7054], ["Hf", 0.1812, 0.2047, 0.9273], ["O", 0.1812, 0.347, 0.8572], ["Hf", 0.5183, 0.5781, 0.7581], ["N", 0.8714, 0.1867, 0.7296], ["Hf", 0.8499, 0.8578, 0.9369], ["O", 0.9871, 0.4969, 0.9573], ["O", 0.5539, 0.2329, 0.7804], ["O", 0.1351, 0.3022, 0.6734], ["O", 0.6246, 0.9915, 0.8507], ["N", 0.37, 0.3702, 0.9083], ["O", 0.1894, 0.0439, 0.8085], ["N", 0.9564, 0.9307, 0.8512], ["N", 0.2484, 0.7895, 0.7944], ["O", 0.9655, 0.9657, 0.6732], ["Hf", 0.306, 0.4566, 0.8192], ["O", 0.1634, 0.8485, 0.6788], ["Hf", 0.5216, 0.3198, 0.9327], ["Hf", 0.1778, 0.9221, 0.777], ["O", 0.6894, 0.5838, 0.7843], ["O", 0.323, 0.6268, 0.6729], ["O", 0.156, 0.469, 0.729]]}, "structure_after_r2scan": {"lattice_angstrom": [[9.567, 5.524, 0.0], [-9.567, 5.524, 0.0], [0.0, 0.0, 44.385]], "sites_fractional": [["Ga", 0.9919, 0.4948, 0.6324], ["Ga", 0.1602, 0.8299, 0.6349], ["Ga", 0.9938, 0.994, 0.6315], ["Ga", 0.1586, 0.3267, 0.6313], ["Ga", 0.3264, 0.6579, 0.6316], ["Ga", 0.3329, 0.1644, 0.6344], ["Ga", 0.4929, 0.4966, 0.6291], ["Ga", 0.6602, 0.8275, 0.6325], ["Ga", 0.4957, 0.9977, 0.6337], ["Ga", 0.6673, 0.3285, 0.6328], ["Ga", 0.8181, 0.6533, 0.63], ["Ga", 0.8302, 0.1598, 0.6304], ["N", 0.1603, 0.6639, 0.6195], ["N", 0.3262, 0.9945, 0.619], ["N", 0.164, 0.161, 0.6187], ["N", 0.324, 0.492, 0.6164], ["N", 0.4928, 0.829, 0.618], ["N", 0.4991, 0.329, 0.6182], ["N", 0.658, 0.6625, 0.6156], ["N", 0.8288, 0.9934, 0.6166], ["N", 0.6632, 0.1615, 0.6176], ["N", 0.8286, 0.4946, 0.6164], ["N", 0.9923, 0.8243, 0.6192], ["N", 0.9951, 0.3307, 0.6173], ["Ga", 0.1657, 0.6669, 0.5745], ["Ga", 0.3326, 0.9992, 0.5747], ["Ga", 0.1671, 0.1661, 0.5742], ["Ga", 0.332, 0.4992, 0.573], ["Ga", 0.4995, 0.8334, 0.5742], ["Ga", 0.5002, 0.3321, 0.5741], ["Ga", 0.6657, 0.6669, 0.5727], ["Ga", 0.8325, 0.9989, 0.5733], ["Ga", 0.6659, 0.166, 0.5738], ["Ga", 0.8326, 0.4989, 0.5732], ["Ga", 0.9996, 0.8321, 0.5743], ["Ga", 0.9995, 0.3334, 0.5735], ["N", 0.0, 0.5, 0.5592], ["N", 0.1667, 0.8333, 0.5592], ["N", 0.0, 0.0, 0.5592], ["N", 0.1667, 0.3333, 0.5592], ["N", 0.3333, 0.6667, 0.5592], ["N", 0.3333, 0.1667, 0.5592], ["N", 0.5, 0.5, 0.5592], ["N", 0.6667, 0.8333, 0.5592], ["N", 0.5, 0.0, 0.5592], ["N", 0.6667, 0.3333, 0.5592], ["N", 0.8333, 0.6667, 0.5592], ["N", 0.8333, 0.1667, 0.5592], ["Ga", 0.0, 0.5, 0.5151], ["Ga", 0.1667, 0.8333, 0.5151], ["Ga", 0.0, 0.0, 0.5151], ["Ga", 0.1667, 0.3333, 0.5151], ["Ga", 0.3333, 0.6667, 0.5151], ["Ga", 0.3333, 0.1667, 0.5151], ["Ga", 0.5, 0.5, 0.5151], ["Ga", 0.6667, 0.8333, 0.5151], ["Ga", 0.5, 0.0, 0.5151], ["Ga", 0.6667, 0.3333, 0.5151], ["Ga", 0.8333, 0.6667, 0.5151], ["Ga", 0.8333, 0.1667, 0.5151], ["N", 0.1667, 0.6667, 0.5007], ["N", 0.3333, 1.0, 0.5007], ["N", 0.1667, 0.1667, 0.5007], ["N", 0.3333, 0.5, 0.5007], ["N", 0.5, 0.8333, 0.5007], ["N", 0.5, 0.3333, 0.5007], ["N", 0.6667, 0.6667, 0.5007], ["N", 0.8333, 1.0, 0.5007], ["N", 0.6667, 0.1667, 0.5007], ["N", 0.8333, 0.5, 0.5007], ["N", 0.0, 0.8333, 0.5007], ["N", 1.0, 0.3333, 0.5007], ["Ga", 0.1667, 0.6667, 0.4566], ["Ga", 0.3333, 1.0, 0.4566], ["Ga", 0.1667, 0.1667, 0.4566], ["Ga", 0.3333, 0.5, 0.4566], ["Ga", 0.5, 0.8333, 0.4566], ["Ga", 0.5, 0.3333, 0.4566], ["Ga", 0.6667, 0.6667, 0.4566], ["Ga", 0.8333, 1.0, 0.4566], ["Ga", 0.6667, 0.1667, 0.4566], ["Ga", 0.8333, 0.5, 0.4566], ["Ga", 0.0, 0.8333, 0.4566], ["Ga", 1.0, 0.3333, 0.4566], ["N", 0.0, 0.5, 0.4422], ["N", 0.1667, 0.8333, 0.4422], ["N", 0.0, 0.0, 0.4422], ["N", 0.1667, 0.3333, 0.4422], ["N", 0.3333, 0.6667, 0.4422], ["N", 0.3333, 0.1667, 0.4422], ["N", 0.5, 0.5, 0.4422], ["N", 0.6667, 0.8333, 0.4422], ["N", 0.5, 0.0, 0.4422], ["N", 0.6667, 0.3333, 0.4422], ["N", 0.8333, 0.6667, 0.4422], ["N", 0.8333, 0.1667, 0.4422], ["Ga", 0.0, 0.5, 0.3981], ["Ga", 0.1667, 0.8333, 0.3981], ["Ga", 0.0, 0.0, 0.3981], ["Ga", 0.1667, 0.3333, 0.3981], ["Ga", 0.3333, 0.6667, 0.3981], ["Ga", 0.3333, 0.1667, 0.3981], ["Ga", 0.5, 0.5, 0.3981], ["Ga", 0.6667, 0.8333, 0.3981], ["Ga", 0.5, 0.0, 0.3981], ["Ga", 0.6667, 0.3333, 0.3981], ["Ga", 0.8333, 0.6667, 0.3981], ["Ga", 0.8333, 0.1667, 0.3981], ["N", 0.1667, 0.6667, 0.3837], ["N", 0.3333, 1.0, 0.3837], ["N", 0.1667, 0.1667, 0.3837], ["N", 0.3333, 0.5, 0.3837], ["N", 0.5, 0.8333, 0.3837], ["N", 0.5, 0.3333, 0.3837], ["N", 0.6667, 0.6667, 0.3837], ["N", 0.8333, 1.0, 0.3837], ["N", 0.6667, 0.1667, 0.3837], ["N", 0.8333, 0.5, 0.3837], ["N", 0.0, 0.8333, 0.3837], ["N", 1.0, 0.3333, 0.3837], ["H", 0.3333, 1.0, 0.3607], ["H", 0.1667, 0.1667, 0.3607], ["H", 0.3333, 0.5, 0.3607], ["H", 0.5, 0.8333, 0.3607], ["H", 0.6667, 0.6667, 0.3607], ["H", 0.6667, 0.1667, 0.3607], ["H", 0.8333, 0.5, 0.3607], ["H", 0.0, 0.8333, 0.3607], ["H", 1.0, 0.3333, 0.3607], ["Ga", 0.0033, 0.5045, 0.0005], ["Ga", 0.1722, 0.838, 0.0013], ["Ga", 0.0085, 0.0106, 0.9992], ["Ga", 0.1781, 0.3457, 0.9991], ["Ga", 0.342, 0.6754, 0.0017], ["Ga", 0.3376, 0.172, 0.9976], ["Ga", 0.51, 0.5042, 0.0012], ["Ga", 0.6723, 0.8373, 0.0003], ["Ga", 0.5054, 0.0086, 0.0004], ["Ga", 0.6729, 0.337, 0.9998], ["Ga", 0.8398, 0.6735, 0.0006], ["Ga", 0.8354, 0.1663, 0.001], ["N", 0.1711, 0.6692, 0.0147], ["N", 0.3357, 0.0068, 0.0144], ["N", 0.1739, 0.1761, 0.0133], ["N", 0.3433, 0.5087, 0.0147], ["N", 0.5079, 0.842, 0.0149], ["N", 0.5036, 0.3342, 0.0142], ["N", 0.6734, 0.6706, 0.0152], ["N", 0.8403, 0.0033, 0.0149], ["N", 0.672, 0.1717, 0.0151], ["N", 0.8382, 0.5058, 0.0145], ["N", 0.0073, 0.8426, 0.0143], ["N", 0.0067, 0.3386, 0.0135], ["Ga", 0.167, 0.6667, 0.0587], ["Ga", 0.3337, 0.0016, 0.0583], ["Ga", 0.1679, 0.1678, 0.0577], ["Ga", 0.3346, 0.5008, 0.0585], ["Ga", 0.5016, 0.835, 0.0586], ["Ga", 0.5, 0.3327, 0.0581], ["Ga", 0.6676, 0.6671, 0.0587], ["Ga", 0.8344, 0.0002, 0.0585], ["Ga", 0.6671, 0.1673, 0.0586], ["Ga", 0.8335, 0.5006, 0.0584], ["Ga", 0.0009, 0.835, 0.0583], ["Ga", 0.0011, 0.334, 0.058], ["N", 0.0, 0.5, 0.0729], ["N", 0.1667, 0.8333, 0.0729], ["N", 0.0, 0.0, 0.0729], ["N", 0.1667, 0.3333, 0.0729], ["N", 0.3333, 0.6667, 0.0729], ["N", 0.3333, 0.1667, 0.0729], ["N", 0.5, 0.5, 0.0729], ["N", 0.6667, 0.8333, 0.0729], ["N", 0.5, 0.0, 0.0729], ["N", 0.6667, 0.3333, 0.0729], ["N", 0.8333, 0.6667, 0.0729], ["N", 0.8333, 0.1667, 0.0729], ["Ga", 0.0, 0.5, 0.117], ["Ga", 0.1667, 0.8333, 0.117], ["Ga", 0.0, 0.0, 0.117], ["Ga", 0.1667, 0.3333, 0.117], ["Ga", 0.3333, 0.6667, 0.117], ["Ga", 0.3333, 0.1667, 0.117], ["Ga", 0.5, 0.5, 0.117], ["Ga", 0.6667, 0.8333, 0.117], ["Ga", 0.5, 0.0, 0.117], ["Ga", 0.6667, 0.3333, 0.117], ["Ga", 0.8333, 0.6667, 0.117], ["Ga", 0.8333, 0.1667, 0.117], ["N", 0.1667, 0.6667, 0.1315], ["N", 0.3333, 1.0, 0.1315], ["N", 0.1667, 0.1667, 0.1315], ["N", 0.3333, 0.5, 0.1315], ["N", 0.5, 0.8333, 0.1315], ["N", 0.5, 0.3333, 0.1315], ["N", 0.6667, 0.6667, 0.1315], ["N", 0.8333, 1.0, 0.1315], ["N", 0.6667, 0.1667, 0.1315], ["N", 0.8333, 0.5, 0.1315], ["N", 0.0, 0.8333, 0.1315], ["N", 1.0, 0.3333, 0.1315], ["Ga", 0.1667, 0.6667, 0.1755], ["Ga", 0.3333, 1.0, 0.1755], ["Ga", 0.1667, 0.1667, 0.1755], ["Ga", 0.3333, 0.5, 0.1755], ["Ga", 0.5, 0.8333, 0.1755], ["Ga", 0.5, 0.3333, 0.1755], ["Ga", 0.6667, 0.6667, 0.1755], ["Ga", 0.8333, 1.0, 0.1755], ["Ga", 0.6667, 0.1667, 0.1755], ["Ga", 0.8333, 0.5, 0.1755], ["Ga", 0.0, 0.8333, 0.1755], ["Ga", 1.0, 0.3333, 0.1755], ["N", 0.0, 0.5, 0.19], ["N", 0.1667, 0.8333, 0.19], ["N", 0.0, 0.0, 0.19], ["N", 0.1667, 0.3333, 0.19], ["N", 0.3333, 0.6667, 0.19], ["N", 0.3333, 0.1667, 0.19], ["N", 0.5, 0.5, 0.19], ["N", 0.6667, 0.8333, 0.19], ["N", 0.5, 0.0, 0.19], ["N", 0.6667, 0.3333, 0.19], ["N", 0.8333, 0.6667, 0.19], ["N", 0.8333, 0.1667, 0.19], ["Ga", 0.0, 0.5, 0.2341], ["Ga", 0.1667, 0.8333, 0.2341], ["Ga", 0.0, 0.0, 0.2341], ["Ga", 0.1667, 0.3333, 0.2341], ["Ga", 0.3333, 0.6667, 0.2341], ["Ga", 0.3333, 0.1667, 0.2341], ["Ga", 0.5, 0.5, 0.2341], ["Ga", 0.6667, 0.8333, 0.2341], ["Ga", 0.5, 0.0, 0.2341], ["Ga", 0.6667, 0.3333, 0.2341], ["Ga", 0.8333, 0.6667, 0.2341], ["Ga", 0.8333, 0.1667, 0.2341], ["N", 0.1667, 0.6667, 0.2485], ["N", 0.3333, 1.0, 0.2485], ["N", 0.1667, 0.1667, 0.2485], ["N", 0.3333, 0.5, 0.2485], ["N", 0.5, 0.8333, 0.2485], ["N", 0.5, 0.3333, 0.2485], ["N", 0.6667, 0.6667, 0.2485], ["N", 0.8333, 1.0, 0.2485], ["N", 0.6667, 0.1667, 0.2485], ["N", 0.8333, 0.5, 0.2485], ["N", 0.0, 0.8333, 0.2485], ["N", 1.0, 0.3333, 0.2485], ["H", 0.3333, 1.0, 0.2715], ["H", 0.1667, 0.1667, 0.2715], ["H", 0.3333, 0.5, 0.2715], ["H", 0.5, 0.8333, 0.2715], ["H", 0.6667, 0.6667, 0.2715], ["H", 0.6667, 0.1667, 0.2715], ["H", 0.8333, 0.5, 0.2715], ["H", 0.0, 0.8333, 0.2715], ["H", 1.0, 0.3333, 0.2715], ["Hf", 0.9679, 0.4017, 0.7448], ["Hf", 0.8471, 0.7647, 0.8208], ["Hf", 0.7939, 0.0106, 0.8279], ["O", 0.3361, 0.1941, 0.9549], ["O", 0.0206, 0.0286, 0.9559], ["Hf", 0.301, 0.4573, 0.7005], ["Hf", 0.5252, 0.7975, 0.8708], ["O", 0.8455, 0.9247, 0.7942], ["Hf", 0.3549, 0.0311, 0.705], ["N", 0.8275, 0.3023, 0.8948], ["O", 0.6091, 0.7951, 0.7667], ["O", 0.7313, 0.0914, 0.7911], ["O", 0.8316, 0.159, 0.9603], ["O", 0.3497, 0.5974, 0.7814], ["Hf", 0.7898, 0.285, 0.8078], ["O", 0.4771, 0.007, 0.9602], ["O", 0.6932, 0.6257, 0.726], ["N", 0.432, 0.3988, 0.7273], ["O", 0.8852, 0.9564, 0.727], ["O", 0.4357, 0.4369, 0.789], ["O", 0.3615, 0.6908, 0.9595], ["Hf", 0.7597, 0.9813, 0.7572], ["O", 0.6666, 0.4853, 0.9022], ["O", 0.6989, 0.5398, 0.8431], ["O", 0.4257, 0.6467, 0.7247], ["O", 0.2975, 0.0271, 0.8573], ["O", 0.3542, 0.1638, 0.6757], ["O", 0.5188, 0.5001, 0.9594], ["O", 0.4495, 0.6124, 0.8476], ["Hf", 0.9955, 0.146, 0.7014], ["O", 0.1768, 0.8121, 0.9597], ["Hf", 0.694, 0.1486, 0.7005], ["Hf", 0.0163, 0.3644, 0.8697], ["N", 0.6561, 0.8158, 0.6746], ["Hf", 0.5984, 0.452, 0.6958], ["N", 0.4154, 0.3451, 0.8414], ["Hf", 0.0185, 0.6808, 0.9333], ["Hf", 0.4886, 0.8163, 0.6945], ["O", 0.1512, 0.2673, 0.8059], ["Hf", 0.2174, 0.1767, 0.8449], ["O", 0.0038, 0.3503, 0.7874], ["Hf", 0.9168, 0.3166, 0.9345], ["O", 0.9088, 0.4447, 0.841], ["O", 0.8335, 0.4517, 0.7195], ["B", 0.318, 0.2562, 0.7345], ["N", 0.1957, 0.794, 0.9024], ["B", 0.1962, 0.666, 0.8966], ["N", 0.9318, 0.22, 0.8327], ["O", 0.1863, 0.232, 0.7246], ["O", 0.6307, 0.9676, 0.7234], ["B", 0.2907, 0.7542, 0.8215], ["O", 0.6915, 0.8269, 0.9601], ["O", 0.1604, 0.92, 0.7278], ["B", 0.4916, 0.1977, 0.7537], ["B", 0.8379, 0.4374, 0.6874], ["B", 0.8379, 0.8962, 0.8701], ["N", 0.8392, 0.459, 0.783], ["Hf", 0.5227, 0.5065, 0.8742], ["O", 0.6289, 0.2525, 0.8373], ["Hf", 0.8567, 0.6197, 0.7537], ["O", 0.3157, 0.6582, 0.9006], ["O", 0.9551, 0.7309, 0.7108], ["N", 0.3453, 0.1507, 0.7476], ["O", 0.3506, 0.8463, 0.7257], ["O", 0.6703, 0.3375, 0.9587], ["B", 0.032, 0.2727, 0.8083], ["Hf", 0.1009, 0.8867, 0.874], ["Hf", 0.8102, 0.8012, 0.6946], ["O", 0.9622, 0.4918, 0.6736], ["O", 0.2005, 0.6053, 0.8266], ["Hf", 0.3975, 0.5485, 0.9344], ["O", 0.3842, 0.8297, 0.8433], ["Hf", 0.5765, 0.4033, 0.8089], ["O", 0.9507, 0.7852, 0.9066], ["O", 0.8412, 0.1513, 0.6719], ["O", 0.4917, 0.9361, 0.8987], ["Hf", 0.4894, 0.0606, 0.8651], ["O", 0.0034, 0.7303, 0.8417], ["N", 0.9808, 0.7697, 0.7842], ["O", 0.5476, 0.6685, 0.9035], ["O", 0.0497, 0.2805, 0.9099], ["O", 0.4636, 0.4744, 0.6706], ["N", 0.6965, 0.3406, 0.676], ["O", 0.8261, 0.9383, 0.8984], ["O", 0.5551, 0.1772, 0.7285], ["Hf", 0.0298, 0.6175, 0.8075], ["O", 0.211, 0.3774, 0.9576], ["Hf", 0.365, 0.8507, 0.9351], ["O", 0.1596, 0.0947, 0.891], ["Hf", 0.7313, 0.3863, 0.8733], ["O", 0.0645, 0.5479, 0.8969], ["N", 0.5043, 0.0026, 0.6764], ["Hf", 0.274, 0.6816, 0.7525], ["O", 0.8764, 0.7049, 0.9594], ["O", 0.0675, 0.6173, 0.7568], ["N", 0.7129, 0.8135, 0.8518], ["O", 0.7568, 0.6179, 0.6701], ["O", 0.5406, 0.2208, 0.8943], ["B", 0.0888, 0.8274, 0.705], ["Hf", 0.1863, 0.2153, 0.9268], ["O", 0.1893, 0.3624, 0.8571], ["Hf", 0.5257, 0.5953, 0.7586], ["N", 0.8771, 0.202, 0.7295], ["Hf", 0.8536, 0.8642, 0.9366], ["O", 0.9889, 0.5036, 0.9576], ["O", 0.5606, 0.2473, 0.7802], ["O", 0.1417, 0.3143, 0.6732], ["O", 0.634, 0.0054, 0.8507], ["N", 0.3746, 0.3807, 0.9082], ["O", 0.1954, 0.0575, 0.8083], ["N", 0.9614, 0.9465, 0.8509], ["N", 0.2523, 0.8017, 0.7945], ["O", 0.9729, 0.9793, 0.6733], ["Hf", 0.3127, 0.4738, 0.8189], ["O", 0.1679, 0.855, 0.6786], ["Hf", 0.5248, 0.3289, 0.9322], ["Hf", 0.1845, 0.9364, 0.7769], ["O", 0.6969, 0.6012, 0.7845], ["O", 0.3295, 0.6358, 0.6728], ["O", 0.1616, 0.4823, 0.7286]]}, "definitions": "The barrier for holes is the channel's valence edge less the insulator's, and that for electrons is the insulator's conduction edge less the channel's. By our own rule, the glass's valence edge passes over one filled level for every 20 anions, which in oxides usually puts it 0.2 to 0.7 eV under the highest, and with nitrogen can put it further. Its conduction edge passes over up to as many empty levels that are spread over fewer than ten atoms.", "run_times": ["r²SCAN and HSE06 on the channel's crystal (4 atoms): 11 s on 16 vCPUs (Intel Xeon).", "melt, quench and vibrations of the glass with PET-MAD, 6 runs (109 atoms): 2,506 to 2,654 s each on 4 vCPUs (AMD EPYC).", "r²SCAN relaxation of the glass in the DFT code, 6 runs (109 atoms): 386 to 775 s each on 16 vCPUs (Intel Xeon).", "levels of the glass in the DFT code, once with HSE06 and twice with dielectric-dependent PBE0, 6 runs (109 atoms): 674 to 2,979 s each on 16 vCPUs (Intel Xeon).", "melt and quench of the insulator on the channel with PET-MAD, 10 runs (288 atoms): 942 to 2,971 s each on 16 vCPUs (AMD EPYC, Intel Xeon).", "r²SCAN relaxation of the stack in the DFT code, 10 runs (378 atoms): 438 to 1,867 s each on 16 vCPUs (AMD EPYC, Intel Xeon)."]}